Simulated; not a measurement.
{"formula": "Y6PtTe3S2", "space_group": "C2/m", "property": "band gap", "method": {"name": "HSE06, without phonons or spin–orbit coupling, but for the values that name the coupling", "program": "dft", "known_error": "In our tests HSE06 closed several narrow gaps, of up to 0.3 eV, and an optical one of 0.75 eV. A zero can also be false where the real crystal has a lower symmetry."}, "notes": ["The calculation keeps the crystal's symmetry, so it could miss a gap that needs orbitals or charges to order, or atoms to pair."], "structure": {"cell": {"a": 7.173, "b": 12.417, "c": 7.359, "beta": 109.03}, "sites": [["Y", "4i", 0.2537, 0, 0.7831], ["Y", "8j", 0.2332, 0.1625, 0.214], ["Pt", "2a", 0, 0, 0], ["Te", "2d", 0, 0.5, 0.5], ["Te", "4h", 0, 0.1714, 0.5], ["S", "4g", 0, 0.3339, 0]], "relaxed_in": "r²SCAN+rVV10", "starting_structure": "a calculated one from the Alexandria database"}, "values": {"band_gap_eV": 0.0, "band_gap_with_spin_orbit_eV": 0.0}, "ground_state": {"method": "r²SCAN+rVV10", "program": "dft", "energy_above_hull_meV_per_atom": 22, "band_gap_eV": 0.0, "band_gap_with_spin_orbit_eV": 0.0, "magnetic_order": "none"}, "notes_on_the_results": {"notes": ["When HSE06 is made self-consistent with spin–orbit coupling, there is still no gap."]}, "run_times": {"this_property": ["HSE06 single point with band energies (12 atoms, 63 k-points, bands at 10 k-points): 43 s on 16 vCPUs (AMD EPYC).", "HSE06 single point (12 atoms, 63 k-points): 33 s on 16 vCPUs (AMD EPYC).", "r²SCAN+SOC single point with band energies (12 atoms, 100 k-points, with a search for the band edges over many further k-points): 32 s on 16 vCPUs (AMD EPYC).", "HSE06+SOC single point with band energies (12 atoms, 63 k-points, bands at 3 k-points): 6.1 min on 32 vCPUs (AMD EPYC).", "r²SCAN single point (12 atoms, 32 k-points): 12 s on 4 vCPUs (AMD EPYC).", "r²SCAN single point (12 atoms, 288 k-points): 12 s on 16 vCPUs (AMD EPYC).", "r²SCAN single point with band energies (12 atoms, 160 k-points, bands at 241 k-points): 23 s on 16 vCPUs (AMD EPYC).", "Together these used 3.9 vCPU-hours."]}}